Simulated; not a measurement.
{"material": "amorphous Ti₅₄Hf₄₆ oxide", "family": "amorphous high-κ oxides", "design": {"base": "Hf", "second": "Ti", "second_percent": 54, "third": null, "third_percent": 0, "fourth": null, "fourth_percent": 0, "nitrogen": 0}, "nominal_atomic_percent": {"Hf": 15.33, "O": 66.67, "Ti": 18.0}, "method": "One cell of this glass, which learned potentials quenched from the melt and DFT then relaxed. One cell's values scatter about the glass's. Springs kept the hot anions from pairing. So fast a quench leaves more disorder than a real glass has, and the composition may really crystallise or unmix. VASP then calculated the cells in r²SCAN+rVV10 at one k-point, without spin. A cell counts as relaxed if no force is over 0.15 eV/Å. A learned potential proposes how the ions follow a strain or a field, and directions in which it slides are pinned. That can leave one cell's modulus a fifth too high. The moduli are Voigt's averages, an upper bound. Neighbours are counted within 1.32 times the cation's usual distance to its three nearest anions, and their means are over the cations. The mean bond length averages each kind of bond's median. The formation energy is from the elements' crystals and molecules, whose runs had their own cutoff and k-meshes, with no correction. The electrons' responses are plain r²SCAN's. The spectrum is of independent electrons on a finer mesh, with the empty bands raised by HSE06's shift. Tauc's line is fitted where α is 30,000 to 200,000 per cm, and no gap is given where it ends well below the cells' lowest transitions. The index is at 633 nm, from ε∞ in a finite field, with that spectrum's dispersion.", "check_against_measurements": {"summary": "Against measurements on dense films and bulk glasses of oxides and oxynitrides, this method's mean error, and its root-mean-square error in a change, were: density 1% low and 5% (45 cases); Young's modulus 18% low and 21% (29 cases); index 1% high and 3% (34 cases); dielectric constant κ 3% low and 37% (76 cases); Tauc gap 13% low and 23% (31 cases, and 1 with no value). Over amorphous materials of all sorts, they were 1% high and 2% for 50 bond lengths, and 1% high and 13% for 53 coordination numbers. No formation energy or thermal conductivity was compared.", "properties": {"density": {"bar": "met", "least_change_taken_as_resolved": "12%"}, "Young's modulus": {"bar": "missed, with an error in a change of 21% (23% among films), against a bar of 11% and 64% for predicting no change", "least_change_taken_as_resolved": "26%"}, "refractive index": {"bar": "missed, with an error in a change of 4.1% among films, against a bar of 3.5% and 19% for predicting no change", "least_change_taken_as_resolved": "7%"}, "dielectric constant κ": {"bar": "missed, with an error in a change of 37% (45% among films), against a bar of 15% and 90% for predicting no change", "least_change_taken_as_resolved": "57%"}, "Tauc gap": {"bar": "missed, with an error in a change of 23%, against a bar of 9% and 39% for predicting no change", "least_change_taken_as_resolved": "26%"}, "mean bond length": {"bar": "missed, with an error in a change of 2.7% among films, against a bar of 2% and 22% for predicting no change", "least_change_taken_as_resolved": "4%"}, "mean coordination number": {"bar": "missed, with an error in a change of 13% (15% among films), against a bar of 10% and 69% for predicting no change", "least_change_taken_as_resolved": "17%"}}}, "atoms_in_the_cell": {"Hf": 16, "O": 68, "Ti": 18}, "density_g_per_cm3": 6.593, "youngs_modulus_gpa": 131.752, "mean_coordination": 6.088, "mean_bond_length_angstrom": 2.033, "formation_energy_ev_per_atom": -3.473, "static_dielectric_constant": 23.099, "refractive_index": 2.244, "tauc_gap_ev": 4.28, "bulk_modulus_gpa": 110.866, "shear_modulus_gpa": 50.598, "electronic_dielectric_constant": 4.809, "hse06_gap_between_levels_at_gamma_ev": 4.228, "failures": [], "structure_from_the_learned_potential": {"cubic_cell_side_angstrom": 10.668, "positions_angstrom": {"Hf": [[9.542, 3.473, 0.623], [6.526, 7.795, 4.677], [6.871, 2.076, 2.259], [6.07, 8.236, 8.249], [7.12, 2.426, 6.616], [0.176, 7.421, 0.934], [6.537, 1.321, 9.84], [4.955, 5.699, 9.569], [10.454, 6.726, 4.645], [1.513, 10.072, 3.512], [2.154, 4.957, 1.558], [4.34, 1.97, 5.026], [5.391, 4.806, 2.026], [0.208, 7.456, 8.13], [3.536, 2.124, 2.025], [1.598, 1.237, 6.353]], "O": [[0.583, 5.252, 5.801], [10.387, 8.074, 3.023], [6.275, 6.067, 3.496], [8.414, 6.881, 4.505], [8.583, 9.465, 4.697], [7.393, 4.13, 2.305], [1.579, 1.962, 8.481], [2.14, 6.914, 1.182], [9.52, 9.06, 8.01], [6.213, 0.245, 0.846], [4.822, 3.269, 3.477], [9.494, 9.351, 0.917], [5.406, 3.526, 6.171], [0.363, 2.639, 5.027], [5.902, 9.647, 4.244], [0.084, 1.865, 0.315], [2.532, 2.985, 0.387], [8.222, 0.59, 6.332], [3.17, 5.383, 5.284], [4.462, 7.59, 5.046], [2.082, 7.213, 7.259], [6.977, 2.88, 8.526], [9.903, 5.724, 7.974], [4.437, 1.56, 9.492], [9.604, 7.402, 9.928], [2.148, 9.977, 7.079], [5.889, 10.368, 8.64], [2.718, 3.119, 5.893], [5.011, 0.91, 2.975], [1.43, 9.175, 1.374], [7.339, 8.53, 9.907], [8.593, 3.737, 6.473], [6.976, 8.153, 6.562], [4.388, 7.548, 9.735], [7.205, 8.498, 2.509], [9.79, 3.113, 9.094], [2.113, 0.71, 1.934], [3.851, 5.886, 2.699], [4.399, 8.956, 7.342], [8.465, 0.522, 9.34], [10.471, 8.068, 6.112], [2.295, 3.446, 2.975], [2.719, 0.766, 4.539], [10.447, 0.794, 7.293], [4.261, 8.95, 1.629], [7.86, 2.258, 0.508], [3.121, 9.95, 9.78], [2.117, 8.351, 4.49], [3.655, 1.256, 7.026], [5.324, 2.84, 1.064], [5.867, 0.987, 5.769], [0.193, 10.355, 9.819], [9.545, 2.677, 2.551], [9.528, 4.865, 3.849], [4.877, 6.114, 7.435], [0.409, 10.505, 5.179], [6.252, 5.999, 0.593], [7.615, 2.253, 4.385], [3.665, 4.219, 8.554], [3.938, 4.988, 0.47], [7.742, 0.282, 2.857], [10.399, 0.051, 2.722], [8.812, 6.542, 1.534], [0.267, 5.053, 0.864], [6.865, 6.288, 8.827], [1.396, 5.823, 3.5], [1.352, 7.837, 9.787], [8.458, 4.86, 10.153]], "Ti": [[8.942, 9.468, 9.738], [8.799, 4.396, 8.276], [10.457, 1.317, 9.046], [3.993, 10.581, 8.257], [2.98, 8.469, 0.132], [3.174, 6.756, 4.057], [0.461, 0.148, 1.004], [7.854, 6.605, 10.435], [9.4, 3.076, 4.257], [3.033, 2.67, 9.357], [8.879, 9.316, 2.733], [8.062, 5.762, 3.005], [2.886, 8.473, 6.377], [1.582, 4.214, 4.792], [4.108, 4.697, 6.74], [9.683, 9.928, 6.269], [7.272, 0.212, 4.713], [5.698, 9.809, 2.227]]}}, "structure_relaxed_by_dft": {"cubic_cell_side_angstrom": 10.657, "positions_angstrom": {"Hf": [[9.499, 3.459, 0.598], [6.586, 7.794, 4.661], [6.817, 2.064, 2.288], [6.023, 8.239, 8.234], [7.099, 2.458, 6.611], [0.182, 7.386, 0.952], [6.461, 1.362, 9.881], [4.959, 5.69, 9.565], [10.477, 6.711, 4.645], [1.512, 10.048, 3.487], [2.162, 4.94, 1.585], [4.312, 1.993, 4.983], [5.426, 4.8, 2.006], [0.215, 7.5, 8.146], [3.541, 2.093, 1.946], [1.581, 1.23, 6.325]], "O": [[0.611, 5.251, 5.833], [10.397, 8.069, 3.027], [6.327, 6.053, 3.458], [8.446, 6.86, 4.487], [8.543, 9.429, 4.705], [7.453, 4.107, 2.253], [1.565, 1.955, 8.448], [2.159, 6.899, 1.246], [9.463, 9.064, 7.989], [6.19, 0.206, 0.866], [5.002, 3.216, 3.387], [9.438, 9.367, 0.922], [5.39, 3.55, 6.13], [0.386, 2.634, 5.033], [5.899, 9.642, 4.26], [0.067, 1.844, 0.281], [2.468, 3.018, 0.388], [8.196, 0.61, 6.328], [3.172, 5.401, 5.289], [4.532, 7.549, 4.981], [2.085, 7.193, 7.281], [6.883, 2.858, 8.526], [9.958, 5.748, 7.994], [4.34, 1.566, 9.495], [9.596, 7.435, 9.927], [2.064, 9.949, 7.117], [5.837, 10.378, 8.649], [2.727, 3.112, 5.899], [4.96, 0.883, 2.953], [1.402, 9.157, 1.377], [7.307, 8.521, 9.893], [8.537, 3.806, 6.511], [6.965, 8.143, 6.566], [4.374, 7.537, 9.736], [7.196, 8.501, 2.516], [9.771, 3.114, 9.078], [2.099, 0.708, 1.902], [3.873, 5.798, 2.734], [4.367, 8.968, 7.31], [8.429, 0.545, 9.339], [10.486, 8.064, 6.109], [2.429, 3.408, 3.001], [2.71, 0.741, 4.531], [10.417, 0.793, 7.27], [4.218, 8.904, 1.691], [7.852, 2.235, 0.536], [3.089, 9.926, 9.797], [2.124, 8.334, 4.494], [3.652, 1.194, 6.967], [5.348, 2.773, 0.961], [5.856, 1.04, 5.718], [0.167, 10.317, 9.791], [9.648, 2.681, 2.518], [9.554, 4.845, 3.877], [4.881, 6.141, 7.437], [0.395, 10.483, 5.152], [6.26, 5.998, 0.573], [7.646, 2.278, 4.379], [3.661, 4.242, 8.542], [3.959, 4.95, 0.486], [7.738, 0.296, 2.877], [10.385, 0.046, 2.716], [8.805, 6.571, 1.528], [0.26, 5.057, 0.896], [6.859, 6.295, 8.81], [1.407, 5.773, 3.51], [1.369, 7.787, 9.816], [8.447, 4.871, 10.132]], "Ti": [[8.896, 9.479, 9.728], [8.825, 4.441, 8.268], [10.404, 1.299, 9.026], [3.955, 10.584, 8.266], [2.96, 8.443, 0.143], [3.22, 6.771, 4.04], [0.438, 0.141, 0.991], [7.851, 6.632, 10.41], [9.429, 3.04, 4.206], [2.969, 2.714, 9.342], [8.873, 9.309, 2.73], [8.098, 5.726, 2.99], [2.829, 8.487, 6.393], [1.593, 4.221, 4.814], [4.11, 4.723, 6.734], [9.667, 9.915, 6.257], [7.258, 0.225, 4.723], [5.662, 9.779, 2.248]]}}, "run_times": ["melt and quench on the learned potential PET-MAD-S 1.6 (with VASP's single points, to correct its pressure), 6 runs (99 to 102 atoms): 3,297 to 8,407 s each on 4 vCPUs (AMD EPYC, Intel Xeon).", "r²SCAN+rVV10 relaxation in VASP, 6 runs (99 to 102 atoms): 673 to 5,756 s each on 16 vCPUs (AMD EPYC, Intel Xeon).", "r²SCAN response to a field in VASP, 4 runs (99 to 102 atoms): 884 to 3,103 s each on 16 vCPUs (AMD EPYC, Intel Xeon).", "r²SCAN+rVV10 force constants in VASP, 4 runs (99 to 102 atoms): 739 to 3,697 s each on 16 vCPUs (AMD EPYC, Intel Xeon).", "r²SCAN+rVV10 elastic constants in VASP, 6 runs (99 to 102 atoms): 1,170 to 3,467 s each on 16 vCPUs (AMD EPYC, Intel Xeon).", "HSE06 levels in VASP, 4 runs (99 to 102 atoms): 191 to 273 s each on 16 vCPUs (AMD EPYC, Intel Xeon).", "r²SCAN optical spectrum in VASP, 4 runs (99 to 102 atoms): 510 to 1,202 s each on 16 vCPUs (AMD EPYC, Intel Xeon)."]}